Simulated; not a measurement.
{"formula": "EuAgSb", "space_group": "P6_3/mmc", "property": "optical response and colour of a metal", "method": {"name": "r²SCAN+rVV10", "program": "dft", "known_error": "In our tests on 21 metals, its reflectance near 633 nm missed the measured one by 4 percentage points in the median, but by 19 to 28 in copper, TiN and AuAl₂, and in an earlier test by 38 in VN."}, "notes": ["The spectrum is that of independent particles, without local fields or spin–orbit coupling. The free electrons' damping isn't calculated, but taken as 0.1 eV. The transitions between bands are smeared by 0.1 eV, and their lifetimes, which would smooth peaks and dips, are left out.", "A reflectance is a flat surface's at normal incidence, and the colour is that of its mirror reflection in daylight. They and ε are means over polarisations. The film is free-standing and has that mean ε, and the sunlight is AM1.5G. The sphere is far smaller than the wavelength, and a value for a range is a mean over photon energy.", "The lowest plasmon is taken as the first energy at which ε₁ rises through zero with an ε₂ under 2, or under 5 if that zero is sharp. The strongest peak of energy loss can lie far higher. Over 8 eV ε₁ often grazes zero, so the plasmon can be many eV wide, and another zero could have counted. Its energy hasn't been tested against measurement.", "The remaining notes are on the crystal's structure and ground state.", "r²SCAN puts Eu's filled 4f levels too high, which narrows the gap of a compound of divalent Eu or closes it, and its volume can be 5% too small."], "caution": "The crystal's structure or ground state is in some doubt; see the notes after the results.", "structure": {"cell": {"a": 4.745, "c": 8.111}, "sites": [["Eu", "2a", 0, 0, 0], ["Ag", "2c", "1/3", "2/3", 0.25], ["Sb", "2d", "1/3", "2/3", 0.75]], "relaxed_in": "r²SCAN+rVV10", "starting_structure": "a measured one from the Crystallography Open Database"}, "values": {"unscreened_plasma_energy_of_free_electrons_eV": 1.53, "least_unscreened_plasma_energy_over_polarisations_eV": 0.97, "polarisation_of_plasmon_and_onset": "across c", "lowest_plasmon_eV": 12.26, "interband_onset_eV": null, "reflectance_percent": {"450 nm": 52, "550 nm": 51, "633 nm": 45, "650 nm": 44}, "permittivity_at_633_nm": {"ε1": 21, "ε2": 11}, "interband_ε2": {"0.5 eV": 12, "0.75 eV": 9.5, "1 eV": 8.0, "1.25 eV": 4.4, "1.5 eV": 4.6, "2 eV": 13, "3 eV": 13, "5 eV": 8.5}, "colour_CIELAB": {"L*": 76, "a*": -4, "b*": -2, "C*": 5}, "sunlight_absorbed_by_an_opaque_piece_percent": 58, "daylight_through_a_10_nm_film_percent": 20, "width_of_hyperbolic_range_eV": 0.0, "absorption_of_a_small_sphere_in_water_um2_per_um3": {"400 to 700 nm": 11, "700 to 1350 nm": 2.6}, "mean_interband_ε2_from_800_to_2500_nm": 7.2}, "ground_state": {"method": "r²SCAN+rVV10", "program": "dft", "energy_above_hull_meV_per_atom": 0, "magnetic_order": "ferromagnetic"}, "notes_on_the_results": {"notes": ["The free electrons' plasma energy is 1.53 eV (1.7 across c and 1.0 along c). The plasmon is given for light polarised across c, where the crystal conducts best. That polarisation's ε₁ first rises through zero at 0.35 eV, but with an ε₂ of 21 that is too damped to count as a plasmon. The lowest zero that is sharp, or has little loss, is the plasmon at 12.26 eV.", "Up to 8 eV, the mean ε₂ of the transitions between bands has a local peak of 25 at 2.4 eV. For light polarised across c, the ε₂ of the transitions between bands is already over 1 at 0.3 eV, the lowest energy that is looked at, so no onset is given. A clear window, in which it stays under 1 just above the plasmon, is looked for only where the plasmon lies under 5 eV.", "The absorption of a small sphere of it in water has no strong, clear peak between 0.5 and 5 eV, but rises to 55 μm² per μm³ by 5 eV. The sphere's plasmon needs ε₁ near −3.5 and a small ε₂.", "From 5.79 eV to 6.57 eV, ε₁ is negative for one polarisation and positive for another, and that is the widest of several such stretches. But to count as hyperbolic it has to be larger in size than ε₂ in both, and no such range is 0.05 eV wide. Within that stretch it comes nearest at 6.24 eV, where ε is −2.2 + 4.8i across c and 0.41 + 4.1i along c.", "r²SCAN+rVV10 puts the filled d bands of Ag too high, so any transitions from them begin too low, in a true metal by some tenths of an eV. These are the figures of the magnetic order that is given, and can change much with that order. The plasma energy and colour can be far off if the moments are false. r²SCAN+rVV10 misplaces the f levels of Eu, so the transitions from or to them are unreliable.", "The remaining notes are on the crystal's structure and ground state.", "Spin–orbit coupling takes the ground state's density of states at the Fermi level from 0.16 to 0.39 per eV per atom.", "r²SCAN+rVV10 can choose the wrong magnetic order in a metal."]}, "run_times": {"this_property": ["r²SCAN+rVV10 single point with independent-particle optics (6 atoms, 648 k-points, 68 empty bands, spin-polarised): 30 min on 4 vCPUs (AMD EPYC)."]}}